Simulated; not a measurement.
{"formula": "MgCdTe2", "space_group": "Cm", "property": "surface energy and band edges", "of": {"face": "(2 0 -1)", "terminations": ["Cd, with Te at 0.41 Å and Mg at 1.51 Å beneath it as cut", "Te, with Cd at 0.38 Å, Te at 1.53 Å and Mg at 1.86 Å beneath it as cut"]}, "method": {"name": "r²SCAN+rVV10 on a slab", "program": "dft"}, "notes": ["The cut breaks 4.4 Cd–Te (2.83 Å) and 2.2 Mg–Te (2.79 Å) bonds per nm², for the two new faces together.", "The slab's two sides differ, so its energy and stress are their means, and any pair of numbers is in the order of the terminations.", "The slab is bare and stoichiometric. A learned potential (PET-OMat) chose its cut.", "The values leave out spin–orbit coupling.", "The remaining notes are on the crystal's structure and ground state.", "The gap in r²SCAN+rVV10 is typically 20 to 30% too narrow, by our tests.", "With spin–orbit coupling a gap in r²SCAN+rVV10 is usually too narrow, so it needn't be nearer the real one than the gap without."], "caution": "Some of these results are doubtful; see the notes after them.", "structure": {"cell": {"a": 15.197, "b": 4.586, "c": 7.92, "beta": 100.07}, "sites": [["Mg", "2a", 0, 0, 0], ["Mg", "2a", 0.2507, 0, 0.7508], ["Cd", "2a", 0.5011, 0, 0.5003], ["Cd", "2a", 0.7504, 0, 0.2471], ["Te", "2a", 0.065, 0, 0.6922], ["Te", "2a", 0.3123, 0, 0.4398], ["Te", "2a", 0.5613, 0, 0.1826], ["Te", "2a", 0.814, 0, 0.9322]], "relaxed_in": "r²SCAN+rVV10", "starting_structure": "a calculated one from the Alexandria database", "slab": {"atoms": 32, "thickness_A": 23.8, "surface_cell": {"a": 4.59, "b": 10.23, "gamma": 77.0}}}, "values": {"mean_surface_energy_J_per_m2": null, "ionisation_energy_eV": null, "electron_affinity_eV": null}, "ground_state": {"method": "r²SCAN+rVV10", "program": "dft", "energy_above_hull_meV_per_atom": 2, "magnetic_order": "none"}, "notes_on_the_results": {"notes": ["As cut, the slab has an electric field inside, from a polar cut or from charge that passes between its sides, and it wasn't relaxed. Another termination of this face needn't have one. Such a field tilts a slab's levels, and makes its energy depend on its thickness. So its figures are unreliable, and none is given as a value."], "on_the_method": {"known_error": "None applies, since it gives no value."}}, "run_times": {"this_property": ["The learned potential PET-OMat, first guess at the structure, which DFT may not use (8 atoms): 11 s on 4 vCPUs (AMD EPYC).", "The learned potential PET-OMat, screening and relaxations of candidate slabs, 5 runs (at most 128 atoms): from 26 s (1 face) to 2.9 min (16 faces) on 16 vCPUs (Intel Xeon), summing to 5.5 min.", "r²SCAN+rVV10 relaxation in a fixed cell, 6 runs (cell with vacuum): from 39 s (40 atoms, 4 k-points, 4 steps) to 1.7 min (64 atoms, 6 k-points, 5 steps) on 16 vCPUs (AMD EPYC), summing to 7.0 min.", "r²SCAN+rVV10 single point, 25 runs: from 12 s (16 atoms, 36 k-points) to 3.1 min (48 atoms, 42 k-points, cell with vacuum) on 16 vCPUs (AMD EPYC), summing to 27 min.", "r²SCAN+rVV10 single point, 5 runs: from 15 s (8 atoms, 55 k-points) to 41 s (40 atoms, 2 k-points, cell with vacuum) on 4 vCPUs (AMD EPYC), summing to 1.9 min.", "r²SCAN+rVV10 single point with band energies, 3 runs (64 atoms, cell with vacuum): from 2.2 min (5 k-points, bands at 13 k-points) to 3.6 min (6 k-points, bands at 17 k-points) on 16 vCPUs (AMD EPYC), summing to 9.0 min.", "r²SCAN+rVV10 single point with band energies, 2 runs (8 atoms, 36 k-points, bands at 1 k-point): 11 s each on 4 vCPUs (AMD EPYC).", "HSE06 single point with band energies (8 atoms, 36 k-points, bands at 1 k-point): 15 s on 16 vCPUs (AMD EPYC).", "HSE06 single point, 3 runs (40 atoms, cell with vacuum): from 67 s (2 k-points) to 2.3 min (3 k-points) on 16 vCPUs (AMD EPYC), summing to 4.7 min.", "Together these used 14 vCPU-hours.", "These runs were for 8 cuts of its faces together."]}}